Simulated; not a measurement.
{"formula": "SrPd9Ga3", "space_group": "C2/m", "property": "orbital make-up of the electronic states", "method": {"name": "r²SCAN, with Löwdin's projections of the states", "program": "our DFT code", "known_error": "In our tests on 61 crystals, our DFT code and VASP agreed within 0.05 eV on a centre and 1 point on a share nine times in ten, but another choice of orbitals often changes a share by 10 to 60% of itself, and typically moves a centre by 0.1 eV, or by 0.3 for an early metal's d and 0.7 for a metal's p."}, "notes": ["Our DFT code projects the states on free atoms' orbitals, made orthogonal by Löwdin's method, and our own script averages over energy, so counts and shares are approximate.", "A shell's centre is the mean energy of the middle 80% of its filled states, over all its element's atoms, and its marks are the means around their 10% and 90% points. Its count includes its share of the bonds, so a formally empty shell has one too.", "Energies are from the Fermi level, and states are counted down to −12 eV, or −17 for Ga 4s and Ga 4p. A shell may have gaps between its marks, so its centre is a mean and needn't be a level. Weight in a distant band can pull a mark far out, and the centre too.", "Densities of states are of both spins, and are converged to about 5%, except beside narrow peaks and in dips. Those at the Fermi level are averaged over about 0.1 eV, so beside a steep edge they take in its tail.", "The rest of the states lies in shells that aren't named, such as most elements' outer s, or in no orbital, as between the atoms. Most metals' empty p shells aren't projected on, so their neighbours' counts and shares take in part of that weight.", "The empty d shell of Sr is projected on for the shares, and not for the counts.", "The d shell of Sr is wide enough to take in part of the neighbours' states, so its weight at the Fermi level can be too high."], "structure": {"cell": {"a": 5.287, "b": 12.907, "c": 6.583, "beta": 110.09}, "sites": [["Sr", "2a", 0, 0, 0], ["Pd", "2c", 0, 0, 0.5], ["Pd", "8j", 0.095, 0.387, 0.2241], ["Pd", "8j", 0.1442, 0.1794, 0.3348], ["Ga", "2d", 0, 0.5, 0.5], ["Ga", "4e", 0.25, 0.25, 0]], "relaxed_in": "r²SCAN", "starting_structure": "a calculated one from the Alexandria database"}, "values": {"filled_shells": {"Pd 4d": {"electrons_per_atom": 9.4, "centre_eV": -2.69, "lower_mark_eV": -4.4, "upper_mark_eV": -1.0}, "Ga 4s": {"electrons_per_atom": 1.1, "centre_eV": -7.03, "lower_mark_eV": -9.3, "upper_mark_eV": -1.6}, "Ga 4p": {"electrons_per_atom": 2.1, "centre_eV": -3.74, "lower_mark_eV": -6.6, "upper_mark_eV": -0.9}}, "states_at_the_fermi_level_per_eV_per_atom": 0.38, "mean_states_per_eV_per_atom_in_ranges_from_the_fermi_level": {"−1.5 to 0 eV": 1.05, "−0.3 to 0 eV": 0.41, "0 to 0.3 eV": 0.34, "0 to 1.5 eV": 0.34}, "shares_at_the_fermi_level_percent": {"Pd 4d": 55, "Ga 4p": 21, "Sr 4d": 4, "Ga 4s": 4, "the rest": 16}, "states_at_the_fermi_level_per_eV_per_atom_of_its_element": {"Sr 4d": 0.22, "Pd 4d": 0.3, "Ga 4s": 0.071, "Ga 4p": 0.34}}, "ground_state": {"method": "r²SCAN", "program": "our DFT code", "energy_above_hull_meV_per_atom": 49, "magnetic_order": "none"}, "notes_on_the_results": {"notes": ["Within 1.5 eV of the Fermi level the density of states, per eV and atom and averaged over about 0.1 eV, is highest (1.94) at the lower end of that range. Within 1.5 eV of the Fermi level it is lowest (0.24) at +0.35 eV."]}, "run_times": {"this_property": ["Our DFT code, r²SCAN single point with density of states, 2 runs (13 atoms, 384 k-points, 2,156-point k-mesh for the density of states): 1.8 to 1.9 min each on 16 vCPUs (Intel Xeon).", "Of these, the runs added for the analysis of the shells (methods run: r²SCAN) used 31 vCPU-minutes.", "Of these, the runs added for the analysis of the Fermi level (methods run: r²SCAN) used 29 vCPU-minutes.", "A calculation may also rest on runs that weren't added for it."]}}